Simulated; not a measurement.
{"material": "ScAl₃ on N-terminated diamond(110)", "family": "contacts to diamond", "design": {"semiconductor": "diamond", "face": "(110)", "contact": "ScAl3", "termination": "N"}, "name": "ScAl₃ on N-terminated diamond(110)", "semiconductor": "diamond", "semiconductor_face": "(110)", "contact": "ScAl3", "contact_structure": "Cu₃Au type", "contact_space_group": "Pm-3m", "spin": "none, so any magnetic order is left out", "terminating_element": "N", "segregated_element": null, "method": "Periodic cells of alternating semiconductor and contact, each with two interfaces and its own orientation of the contact, which takes the strain. The learned potential PET-MAD chose each cell's endings and arrangement. Our DFT code then relaxed all but the semiconductor's middle in r²SCAN (PAW, 480 eV). A barrier joins r²SCAN's Fermi level to the bulk's HSE06 band edges through the electrostatic potential in that middle, with spin–orbit coupling in the valence edge. It and the interface energy are means of the cell's two interfaces. The interface energy is against the bulk semiconductor and the strained contact, whose strain energy is the learned potential's, at the chemical potentials given, which are in the middle of any range that is left free, and against the pure element for any added atoms. That with no reservoir has each cell at the potentials that favour it least, of those that the two crystals allow. A relaxation has settled once its forces are under 0.12 eV/Å and the next step promises under 0.03 eV, or once they are under 0.35 eV/Å and two steps have gained under 0.03 eV.", "check_against_measurements": {"summary": "This method failed its comparison with measurements on such contacts. Against published hole barriers of 38 contacts on bare or terminated diamond, it was 0.62 eV off (root mean square), and 0.31 eV too high on average. The difference between two contacts or terminations was 0.66 eV off, which ties with the 0.67 eV of predicting none. Compounds and interface energies are unchecked. That comparison came before terminated faces were made to keep their order, and a rerun of most of those cases was no better. The calculated gap is 5.30 eV, against a measured 5.47 (as quoted by Baumann and Nemanich, Journal of Applied Physics 83, 2072, 1998). So these values are this method's, and aren't known to be a real contact's.", "properties": {}}, "notes": ["every interface is clean and at 0 K; the search lets the outer 3 to 4 Å of each crystal mix, which for a reactive metal can take up most or all of the contact, as that may be only 11 Å thick", "the search is short and can miss the lowest arrangement, and the barriers have no image lowering or band bending", "the k-mesh is shifted to leave out the zone's centre, so states at a band's very edge aren't sampled; a negative barrier means that the Fermi level lies in the band, and its size is rough", "VASP supplied the band edges' small steps from the k-mesh to the true extrema, and the spin–orbit shift", "each face has one terminating atom for each of its outer atoms, and the search favoured arrangements that keep that layer on it under the contact"], "electron_barrier_eV": 2.0, "hole_barrier_eV": 3.3, "hse06_band_gap_eV": 5.3, "interface_energy_J_per_m2": 4.74, "interface_energy_with_no_reservoir_J_per_m2": 5.01, "values_are": "means over the cells", "cells_without_a_result": 0, "barrier_standard_error_eV": 0.58, "barrier_standard_error_is": "from these cells' scatter", "chemical_potentials_against_the_elements_eV": {"C": 0.0, "Sc": -0.98, "Al": -0.33}, "cells": [{"contact_face": "(100)", "contact_strains_percent": [6.7, 0.6], "area_angstrom2": 53.8, "formula": "C168Al29N24Sc12", "electron_barrier_eV": 2.58, "hole_barrier_eV": 2.72, "interface_energy_J_per_m2": 4.77, "rough_electron_barriers_at_the_semiconductors_upper_and_lower_faces_from_the_field_in_its_middle_eV": [2.69, 2.46], "k_mesh": [6, 2, 1], "largest_force_eV_per_angstrom": 0.207, "relaxation_settled": true, "thickest_mixed_layer_angstrom": 0.0, "contact_atoms": 41, "contact_atoms_over_3.6_angstrom_from_the_semiconductors": 30, "structure_from_the_learned_potential": {"lattice_angstrom": [[2.518, 3.561, 0.0], [-10.071, 7.121, 0.0], [3.014, -2.862, 34.095]], "species": ["Al", "Al", "Al", "Al", "Al", "Al", "Al", "Sc", "Sc", "Al", "Sc", "N", "N", "N", "N", "N", "N", "N", "N", "N", "N", "N", "N", "C", "C", "C", "C", "C", "C", "C", "C", "C", "C", "C", "C", "C", "C", "C", "C", "C", "C", "C", "C", "C", "C", "C", "C", "C", "C", "C", "C", "C", "C", "C", "C", "C", "C", "C", "C", "C", "C", "C", "C", "C", "C", "C", "C", "C", "C", "C", "C", "C", "C", "C", "C", "C", "C", "C", "C", "C", "C", "C", "C", "C", "C", "C", "C", "C", "C", "C", "C", "C", "C", "C", "C", "C", "C", "C", "C", "C", "C", "C", "C", "C", "C", "C", "C", "C", "C", "C", "C", "C", "C", "C", "C", "C", "C", "C", "C", "C", "C", "C", "C", "C", "C", "C", "C", "C", "C", "C", "C", "C", "C", "C", "C", "C", "C", "C", "C", "C", "C", "C", "C", "C", "C", "C", "C", "C", "C", "C", "C", "C", "C", "C", "C", "C", "C", "C", "C", "C", "C", "C", "C", "C", "C", "C", "C", "C", "C", "C", "C", "C", "C", "C", "C", "C", "C", "C", "C", "C", "C", "C", "C", "C", "C", "C", "C", "C", "C", "C", "C", "N", "N", "N", "N", "N", "N", "N", "N", "N", "N", "N", "N", "Sc", "Sc", "Al", "Al", "Al", "Sc", "Al", "Al", "Al", "Al", "Al", "Al", "Sc", "Sc", "Sc", "Al", "Al", "Al", "Al", "Al", "Al", "Al", "Al", "Al", "Sc", "Sc", "Sc", "Al", "Al", "Al"], "cartesian_positions_angstrom": [[0.403, 2.033, -11.897], [-6.539, 9.916, -11.86], [0.151, 5.019, -11.808], [-2.742, 4.548, -11.769], [-6.21, 6.888, -11.774], [-3.195, 7.502, -11.708], [-4.4, 5.756, -9.777], [-5.06, 8.586, -9.732], [-3.864, 2.856, -9.688], [-1.062, 2.32, -9.599], [-8.102, 9.427, -9.502], [0.366, 3.202, -8.306], [0.684, 4.534, -8.285], [-1.542, 4.744, -8.249], [-6.633, 8.268, -8.232], [-1.993, 3.494, -8.254], [-4.766, 6.946, -8.196], [-4.052, 4.559, -8.171], [-7.498, 7.14, -8.125], [-9.846, 7.075, -8.058], [-3.808, 7.942, -8.046], [-8.797, 7.889, -8.043], [-5.068, 3.667, -8.028], [0.056, 2.563, -6.993], [-1.296, 5.422, -6.975], [-1.324, 1.7, -6.957], [-2.441, 2.716, -6.958], [-5.011, 6.228, -6.922], [-6.322, 8.917, -6.917], [-3.806, 5.339, -6.904], [-7.53, 6.233, -6.908], [-6.303, 5.352, -6.896], [-2.544, 6.275, -6.872], [-7.515, 9.811, -6.853], [-8.771, 8.844, -6.851], [-0.01, 3.534, -5.719], [-1.253, 4.468, -5.713], [-2.505, 3.579, -5.704], [1.244, 4.413, -5.688], [-5.037, 7.133, -5.674], [-6.287, 8.002, -5.67], [-3.772, 4.444, -5.668], [-6.298, 4.469, -5.634], [-7.545, 7.11, -5.64], [2.517, 3.559, -5.633], [-5.052, 3.57, -5.629], [-8.799, 7.992, -5.618], [-0.007, 2.66, -4.424], [-1.248, 5.345, -4.426], [-1.269, 1.78, -4.421], [-2.513, 2.676, -4.42], [-5.032, 6.233, -4.409], [-6.298, 8.905, -4.402], [-3.773, 5.342, -4.406], [-8.812, 8.896, -4.393], [-2.516, 6.229, -4.394], [-6.296, 5.349, -4.387], [-7.562, 9.79, -4.387], [-7.551, 6.226, -4.391], [-7.553, 7.121, -3.147], [-6.294, 8.011, -3.147], [-2.518, 7.121, -3.147], [-3.777, 4.451, -3.147], [-5.036, 7.121, -3.147], [-3.777, 8.011, -3.147], [-2.518, 3.561, -3.147], [-1.259, 4.451, -3.147], [-7.553, 10.682, -3.147], [-8.812, 8.011, -3.147], [0.0, 3.561, -3.147], [-1.259, 0.89, -3.147], [-6.294, 8.902, -1.888], [-7.553, 6.231, -1.888], [-3.777, 5.341, -1.888], [-2.518, 6.231, -1.888], [-6.294, 5.341, -1.888], [-5.036, 6.231, -1.888], [-1.259, 5.341, -1.888], [-2.518, 2.67, -1.888], [-8.812, 8.902, -1.888], [-7.553, 9.792, -1.888], [-1.259, 1.78, -1.888], [0.0, 2.67, -1.888], [-7.553, 7.121, -0.629], [-6.294, 8.011, -0.629], [-2.518, 7.121, -0.629], [-3.777, 4.451, -0.629], [-5.036, 7.121, -0.629], [-3.777, 8.011, -0.629], [-2.518, 3.561, -0.629], [-1.259, 4.451, -0.629], [-7.553, 10.682, -0.629], [-8.812, 8.011, -0.629], [0.0, 3.561, -0.629], [1.259, 4.451, -0.629], [-6.294, 8.902, 0.629], [-7.553, 6.231, 0.629], [-3.777, 5.341, 0.629], [-2.518, 6.231, 0.629], [-6.294, 5.341, 0.629], [-5.036, 6.231, 0.629], [-1.259, 5.341, 0.629], [-2.518, 2.67, 0.629], [-8.812, 8.902, 0.629], [-7.553, 9.792, 0.629], [-1.259, 1.78, 0.629], [0.0, 2.67, 0.629], [-7.553, 7.121, 1.888], [-6.294, 8.011, 1.888], [-2.518, 7.121, 1.888], [-3.777, 4.451, 1.888], [-5.036, 7.121, 1.888], [-3.777, 8.011, 1.888], [-2.518, 3.561, 1.888], [-1.259, 4.451, 1.888], [-7.553, 10.682, 1.888], [-8.812, 8.011, 1.888], [0.0, 3.561, 1.888], [1.259, 4.451, 1.888], [-6.294, 8.902, 3.147], [-7.553, 6.231, 3.147], [-3.777, 5.341, 3.147], [-2.518, 6.231, 3.147], [-6.294, 5.341, 3.147], [-5.036, 6.231, 3.147], [-1.259, 5.341, 3.147], [-2.518, 2.67, 3.147], [-8.812, 8.902, 3.147], [-7.553, 9.792, 3.147], [-1.259, 1.78, 3.147], [0.0, 2.67, 3.147], [-5.035, 3.562, 4.402], [-0.002, -0.0, 4.402], [-3.776, 4.449, 4.403], [-1.26, 4.448, 4.402], [-7.552, 7.125, 4.402], [-6.291, 8.01, 4.397], [-8.815, 8.01, 4.402], [-2.518, 3.559, 4.406], [-3.773, 8.014, 4.412], [1.257, 4.448, 4.41], [-0.002, 3.56, 4.412], [-5.031, 7.124, 4.409], [-2.516, 6.232, 5.654], [-7.556, 9.79, 5.65], [-6.292, 8.901, 5.647], [-1.26, 5.336, 5.655], [1.257, 1.778, 5.662], [-3.772, 5.34, 5.663], [-2.521, 2.666, 5.667], [-7.552, 6.232, 5.659], [-6.29, 5.346, 5.68], [-1.264, 1.776, 5.68], [-0.003, 2.663, 5.677], [-5.027, 6.232, 5.674], [-6.289, 8.013, 6.9], [-0.006, 0.001, 6.899], [-5.032, 3.566, 6.907], [-1.261, 4.446, 6.911], [-8.815, 8.008, 6.917], [-7.545, 7.119, 6.919], [-3.774, 4.455, 6.924], [-2.515, 3.552, 6.928], [-6.289, 4.452, 6.946], [-5.033, 7.125, 6.942], [-0.008, 3.553, 6.946], [-1.267, 0.882, 6.95], [-6.298, 8.906, 8.127], [-7.554, 9.793, 8.128], [-2.513, 6.243, 8.148], [-1.266, 5.333, 8.149], [-7.541, 6.221, 8.181], [1.246, 1.789, 8.183], [-3.779, 5.359, 8.19], [-2.514, 2.65, 8.193], [-6.283, 5.344, 8.232], [-5.034, 6.246, 8.232], [-0.015, 2.662, 8.231], [-1.261, 1.767, 8.235], [-7.55, 10.649, 9.369], [-6.301, 8.049, 9.366], [-5.021, 3.56, 9.396], [-1.272, 4.455, 9.401], [-7.581, 7.126, 9.407], [-8.789, 8.008, 9.411], [-2.554, 3.558, 9.429], [-3.741, 4.457, 9.429], [-6.232, 4.455, 9.526], [-5.076, 7.162, 9.523], [1.292, 4.412, 9.521], [-0.062, 3.555, 9.523], [-1.252, 5.419, 10.515], [-2.526, 6.164, 10.512], [-6.314, 9.005, 10.509], [-7.545, 9.69, 10.508], [-3.508, 5.25, 10.651], [-2.786, 2.769, 10.654], [-7.863, 6.378, 10.666], [-8.509, 8.752, 10.671], [-5.952, 5.18, 10.795], [-5.458, 6.524, 10.8], [-0.347, 2.834, 10.793], [-0.842, 1.488, 10.797], [-5.112, 8.2, 12.154], [1.326, 3.375, 12.152], [-1.621, 2.726, 12.234], [-4.684, 5.272, 12.238], [-8.181, 7.564, 12.239], [-1.898, 5.783, 12.498], [-6.935, 9.346, 14.16], [0.18, 1.607, 14.215], [-6.489, 6.4, 14.222], [-0.19, 4.546, 14.28], [-3.601, 7.019, 14.288], [-3.151, 4.002, 14.314], [1.477, 3.386, 16.255], [-5.291, 8.187, 16.259], [-1.882, 5.776, 16.257], [-1.454, 2.794, 16.262], [-8.201, 7.569, 16.236], [-4.844, 5.213, 16.262], [-0.199, 4.6, 18.266], [-6.953, 9.361, 18.261], [-3.558, 6.972, 18.231], [0.194, 1.64, 18.269], [-6.524, 6.365, 18.249], [-3.148, 4.008, 18.257], [1.456, 3.44, 20.289], [-5.289, 8.125, 20.186], [-1.862, 5.78, 20.255], [-1.46, 2.839, 20.315], [-8.217, 7.551, 20.315], [-4.826, 5.188, 20.294]]}, "structure_relaxed_in_r2scan": {"lattice_angstrom": [[2.518, 3.561, 0.0], [-10.071, 7.121, 0.0], [3.028, -2.799, 34.114]], "species": ["Al", "Al", "Al", "Al", "Al", "Al", "Al", "Sc", "Sc", "Al", "Sc", "N", "N", "N", "N", "N", "N", "N", "N", "N", "N", "N", "N", "C", "C", "C", "C", "C", "C", "C", "C", "C", "C", "C", "C", "C", "C", "C", "C", "C", "C", "C", "C", "C", "C", "C", "C", "C", "C", "C", "C", "C", "C", "C", "C", "C", "C", "C", "C", "C", "C", "C", "C", "C", "C", "C", "C", "C", "C", "C", "C", "C", "C", "C", "C", "C", "C", "C", "C", "C", "C", "C", "C", "C", "C", "C", "C", "C", "C", "C", "C", "C", "C", "C", "C", "C", "C", "C", "C", "C", "C", "C", "C", "C", "C", "C", "C", "C", "C", "C", "C", "C", "C", "C", "C", "C", "C", "C", "C", "C", "C", "C", "C", "C", "C", "C", "C", "C", "C", "C", "C", "C", "C", "C", "C", "C", "C", "C", "C", "C", "C", "C", "C", "C", "C", "C", "C", "C", "C", "C", "C", "C", "C", "C", "C", "C", "C", "C", "C", "C", "C", "C", "C", "C", "C", "C", "C", "C", "C", "C", "C", "C", "C", "C", "C", "C", "C", "C", "C", "C", "C", "C", "C", "C", "C", "C", "C", "C", "C", "C", "C", "N", "N", "N", "N", "N", "N", "N", "N", "N", "N", "N", "N", "Sc", "Sc", "Al", "Al", "Al", "Sc", "Al", "Al", "Al", "Al", "Al", "Al", "Sc", "Sc", "Sc", "Al", "Al", "Al", "Al", "Al", "Al", "Al", "Al", "Al", "Sc", "Sc", "Sc", "Al", "Al", "Al"], "cartesian_positions_angstrom": [[0.382, 1.959, -11.863], [-6.558, 9.829, -11.862], [0.124, 4.955, -11.772], [-2.729, 4.504, -11.751], [-6.221, 6.822, -11.764], [-3.204, 7.448, -11.718], [-4.415, 5.728, -9.791], [-5.066, 8.575, -9.772], [-3.899, 2.777, -9.719], [-1.073, 2.398, -9.6], [-8.109, 9.443, -9.518], [0.378, 3.242, -8.291], [0.749, 4.582, -8.268], [-1.599, 4.748, -8.241], [-6.638, 8.285, -8.235], [-2.03, 3.464, -8.237], [-4.773, 6.936, -8.192], [-4.069, 4.559, -8.177], [-7.502, 7.139, -8.116], [-9.839, 7.072, -8.043], [-3.811, 7.934, -8.047], [-8.787, 7.896, -8.036], [-5.088, 3.658, -8.027], [0.065, 2.588, -6.999], [-1.314, 5.416, -6.986], [-1.318, 1.71, -6.981], [-2.452, 2.727, -6.974], [-5.021, 6.226, -6.929], [-6.327, 8.91, -6.926], [-3.816, 5.336, -6.916], [-7.531, 6.234, -6.914], [-6.311, 5.332, -6.896], [-2.553, 6.284, -6.87], [-7.503, 9.817, -6.849], [-8.768, 8.851, -6.854], [-0.003, 3.541, -5.723], [-1.255, 4.47, -5.718], [-2.506, 3.582, -5.7], [1.25, 4.427, -5.697], [-5.04, 7.127, -5.666], [-6.286, 8.002, -5.672], [-3.773, 4.449, -5.671], [-6.3, 4.465, -5.631], [-7.54, 7.105, -5.64], [2.518, 3.564, -5.628], [-5.048, 3.574, -5.625], [-8.793, 7.997, -5.617], [-0.008, 2.664, -4.428], [-1.253, 5.344, -4.428], [-1.269, 1.776, -4.427], [-2.513, 2.674, -4.425], [-5.032, 6.229, -4.405], [-6.293, 8.903, -4.405], [-3.772, 5.338, -4.406], [-8.809, 8.902, -4.391], [-2.518, 6.232, -4.395], [-6.294, 5.344, -4.388], [-7.555, 9.795, -4.388], [-7.547, 6.226, -4.391], [-7.553, 7.121, -3.147], [-6.294, 8.011, -3.147], [-2.518, 7.121, -3.147], [-3.777, 4.451, -3.147], [-5.036, 7.121, -3.147], [-3.777, 8.011, -3.147], [-2.518, 3.561, -3.147], [-1.259, 4.451, -3.147], [-7.553, 10.682, -3.147], [-8.812, 8.011, -3.147], [0.0, 3.561, -3.147], [-1.259, 0.89, -3.147], [-6.294, 8.902, -1.888], [-7.553, 6.231, -1.888], [-3.777, 5.341, -1.888], [-2.518, 6.231, -1.888], [-6.294, 5.341, -1.888], [-5.036, 6.231, -1.888], [-1.259, 5.341, -1.888], [-2.518, 2.67, -1.888], [-8.812, 8.902, -1.888], [-7.553, 9.792, -1.888], [-1.259, 1.78, -1.888], [0.0, 2.67, -1.888], [-7.553, 7.121, -0.629], [-6.294, 8.011, -0.629], [-2.518, 7.121, -0.629], [-3.777, 4.451, -0.629], [-5.036, 7.121, -0.629], [-3.777, 8.011, -0.629], [-2.518, 3.561, -0.629], [-1.259, 4.451, -0.629], [-7.553, 10.682, -0.629], [-8.812, 8.011, -0.629], [0.0, 3.561, -0.629], [1.259, 4.451, -0.629], [-6.294, 8.902, 0.629], [-7.553, 6.231, 0.629], [-3.777, 5.341, 0.629], [-2.518, 6.231, 0.629], [-6.294, 5.341, 0.629], [-5.036, 6.231, 0.629], [-1.259, 5.341, 0.629], [-2.518, 2.67, 0.629], [-8.812, 8.902, 0.629], [-7.553, 9.792, 0.629], [-1.259, 1.78, 0.629], [0.0, 2.67, 0.629], [-7.553, 7.121, 1.888], [-6.294, 8.011, 1.888], [-2.518, 7.121, 1.888], [-3.777, 4.451, 1.888], [-5.036, 7.121, 1.888], [-3.777, 8.011, 1.888], [-2.518, 3.561, 1.888], [-1.259, 4.451, 1.888], [-7.553, 10.682, 1.888], [-8.812, 8.011, 1.888], [0.0, 3.561, 1.888], [1.259, 4.451, 1.888], [-6.294, 8.902, 3.147], [-7.553, 6.231, 3.147], [-3.777, 5.341, 3.147], [-2.518, 6.231, 3.147], [-6.294, 5.341, 3.147], [-5.036, 6.231, 3.147], [-1.259, 5.341, 3.147], [-2.518, 2.67, 3.147], [-8.812, 8.902, 3.147], [-7.553, 9.792, 3.147], [-1.259, 1.78, 3.147], [0.0, 2.67, 3.147], [-5.035, 3.56, 4.403], [-0.0, -0.002, 4.403], [-3.776, 4.45, 4.403], [-1.258, 4.449, 4.401], [-7.551, 7.12, 4.406], [-6.292, 8.01, 4.401], [-8.812, 8.01, 4.404], [-2.517, 3.559, 4.404], [-3.776, 8.01, 4.41], [1.258, 4.448, 4.409], [-0.001, 3.557, 4.414], [-5.034, 7.119, 4.413], [-2.515, 6.231, 5.655], [-7.553, 9.79, 5.653], [-6.29, 8.899, 5.653], [-1.257, 5.337, 5.653], [1.258, 1.779, 5.664], [-3.774, 5.341, 5.66], [-2.518, 2.669, 5.663], [-7.55, 6.231, 5.666], [-6.292, 5.342, 5.676], [-1.262, 1.777, 5.675], [-0.002, 2.665, 5.681], [-5.031, 6.23, 5.68], [-6.288, 8.011, 6.904], [-0.004, 0.0, 6.903], [-5.033, 3.565, 6.905], [-1.26, 4.447, 6.906], [-8.818, 8.013, 6.923], [-7.548, 7.123, 6.923], [-3.778, 4.458, 6.919], [-2.516, 3.557, 6.919], [-6.285, 4.456, 6.948], [-5.029, 7.129, 6.945], [-0.004, 3.562, 6.946], [-1.259, 0.888, 6.947], [-6.295, 8.904, 8.133], [-7.55, 9.789, 8.132], [-2.512, 6.236, 8.138], [-1.263, 5.335, 8.14], [-7.541, 6.221, 8.184], [1.248, 1.792, 8.185], [-3.781, 5.357, 8.181], [-2.513, 2.656, 8.178], [-6.282, 5.342, 8.235], [-5.036, 6.242, 8.229], [-0.012, 2.67, 8.229], [-1.258, 1.77, 8.233], [-7.548, 10.643, 9.376], [-6.3, 8.048, 9.376], [-5.021, 3.545, 9.39], [-1.272, 4.463, 9.389], [-7.581, 7.121, 9.42], [-8.784, 8.009, 9.418], [-2.554, 3.554, 9.416], [-3.739, 4.455, 9.416], [-6.232, 4.442, 9.533], [-5.077, 7.149, 9.527], [1.3, 4.419, 9.526], [-0.062, 3.564, 9.531], [-1.259, 5.412, 10.506], [-2.518, 6.158, 10.507], [-6.314, 8.997, 10.516], [-7.534, 9.695, 10.516], [-3.51, 5.229, 10.632], [-2.784, 2.779, 10.63], [-7.854, 6.38, 10.674], [-8.512, 8.75, 10.672], [-5.94, 5.132, 10.802], [-5.471, 6.533, 10.812], [-0.354, 2.877, 10.801], [-0.823, 1.475, 10.81], [-5.099, 8.185, 12.17], [1.32, 3.383, 12.171], [-1.645, 2.757, 12.172], [-4.65, 5.248, 12.174], [-8.184, 7.567, 12.218], [-1.89, 5.781, 12.512], [-6.928, 9.343, 14.174], [0.173, 1.59, 14.23], [-6.471, 6.418, 14.231], [-0.196, 4.558, 14.306], [-3.585, 7.004, 14.303], [-3.153, 4.003, 14.322], [1.487, 3.392, 16.272], [-5.278, 8.182, 16.268], [-1.887, 5.775, 16.278], [-1.458, 2.797, 16.29], [-8.19, 7.568, 16.217], [-4.843, 5.207, 16.278], [-0.201, 4.593, 18.3], [-6.941, 9.362, 18.288], [-3.563, 6.971, 18.266], [0.207, 1.641, 18.305], [-6.522, 6.374, 18.277], [-3.142, 4.0, 18.299], [1.464, 3.445, 20.316], [-5.28, 8.135, 20.239], [-1.859, 5.781, 20.293], [-1.451, 2.843, 20.389], [-8.208, 7.556, 20.338], [-4.829, 5.187, 20.323]]}}, {"contact_face": "(110)", "contact_strains_percent": [6.7, 6.7], "area_angstrom2": 26.9, "formula": "C84Al13N12Sc5", "electron_barrier_eV": 1.41, "hole_barrier_eV": 3.88, "interface_energy_J_per_m2": 4.7, "k_mesh": [6, 4, 1], "largest_force_eV_per_angstrom": 0.251, "relaxation_settled": true, "thickest_mixed_layer_angstrom": 0.0, "contact_atoms": 18, "contact_atoms_over_3.6_angstrom_from_the_semiconductors": 14, "structure_from_the_learned_potential": {"lattice_angstrom": [[2.518, 3.561, 0.0], [-5.035, 3.561, 0.0], [1.271, 1.764, 33.44]], "species": ["Al", "Sc", "Al", "Al", "Sc", "Al", "N", "N", "N", "N", "N", "N", "C", "C", "C", "C", "C", "C", "C", "C", "C", "C", "C", "C", "C", "C", "C", "C", "C", "C", "C", "C", "C", "C", "C", "C", "C", "C", "C", "C", "C", "C", "C", "C", "C", "C", "C", "C", "C", "C", "C", "C", "C", "C", "C", "C", "C", "C", "C", "C", "C", "C", "C", "C", "C", "C", "C", "C", "C", "C", "C", "C", "C", "C", "C", "C", "C", "C", "C", "C", "C", "C", "C", "C", "C", "C", "C", "C", "C", "C", "C", "C", "C", "C", "C", "C", "N", "N", "N", "N", "N", "N", "Al", "Sc", "Al", "Al", "Sc", "Al", "Al", "Al", "Sc", "Al", "Al", "Al"], "cartesian_positions_angstrom": [[-4.429, 4.025, -13.905], [-1.911, 2.248, -13.835], [-1.962, 4.962, -12.553], [0.659, 3.089, -12.54], [-4.402, 4.013, -11.026], [-1.894, 2.22, -11.032], [-2.928, 2.885, -9.535], [-0.853, 1.574, -9.532], [0.108, 2.618, -9.385], [-1.372, 5.401, -9.384], [-3.734, 5.374, -9.283], [-2.565, 6.204, -9.284], [-2.577, 3.569, -8.231], [0.015, 3.571, -8.232], [-1.198, 0.876, -8.238], [-1.276, 4.442, -8.233], [-2.51, 7.106, -8.098], [-3.77, 4.472, -8.096], [-2.526, 2.649, -6.969], [-1.25, 1.792, -6.974], [-1.261, 5.311, -6.93], [0.006, 2.691, -6.933], [-2.506, 6.222, -6.88], [1.257, 1.79, -6.877], [-1.258, 0.892, -5.682], [-2.516, 3.553, -5.679], [0.0, 3.561, -5.668], [-1.255, 4.439, -5.667], [0.001, -0.002, -5.64], [-3.778, 4.446, -5.644], [-2.518, 2.664, -4.414], [-1.259, 1.781, -4.417], [-0.001, 2.67, -4.405], [-1.264, 5.34, -4.41], [-2.524, 6.23, -4.393], [1.257, 1.777, -4.394], [-2.518, 3.561, -3.147], [-1.259, 4.451, -3.147], [-2.518, 7.121, -3.147], [-3.777, 4.451, -3.147], [0.0, 3.561, -3.147], [-1.259, 0.89, -3.147], [-1.259, 5.341, -1.888], [-2.518, 2.67, -1.888], [-3.777, 5.341, -1.888], [-2.518, 6.231, -1.888], [-1.259, 1.78, -1.888], [0.0, 2.67, -1.888], [-2.518, 3.561, -0.629], [-1.259, 4.451, -0.629], [-2.518, 7.121, -0.629], [-3.777, 4.451, -0.629], [0.0, 3.561, -0.629], [1.259, 4.451, -0.629], [-1.259, 5.341, 0.629], [-2.518, 2.67, 0.629], [-3.777, 5.341, 0.629], [-2.518, 6.231, 0.629], [-1.259, 1.78, 0.629], [0.0, 2.67, 0.629], [-2.518, 3.561, 1.888], [-1.259, 4.451, 1.888], [-2.518, 7.121, 1.888], [-3.777, 4.451, 1.888], [0.0, 3.561, 1.888], [1.259, 4.451, 1.888], [-1.259, 5.341, 3.147], [-2.518, 2.67, 3.147], [-3.777, 5.341, 3.147], [-2.518, 6.231, 3.147], [-1.259, 1.78, 3.147], [0.0, 2.67, 3.147], [2.519, 3.56, 4.392], [-3.78, 4.452, 4.395], [1.263, 4.455, 4.409], [-2.522, 3.561, 4.406], [0.002, 3.567, 4.416], [-1.26, 4.446, 4.414], [1.256, 1.786, 5.64], [-2.524, 6.234, 5.64], [-1.265, 1.791, 5.671], [-2.52, 2.67, 5.671], [-0.004, 2.678, 5.682], [-1.262, 5.341, 5.674], [-0.015, 0.013, 6.878], [-3.774, 4.441, 6.875], [-1.265, 0.918, 6.933], [-2.523, 3.54, 6.935], [-1.272, 4.444, 6.967], [-0.002, 3.581, 6.973], [1.257, 1.76, 8.095], [-2.526, 6.254, 8.096], [-1.244, 1.796, 8.234], [-2.54, 2.659, 8.23], [0.062, 2.661, 8.233], [-1.329, 5.355, 8.236], [-4.987, 3.593, 9.285], [-3.823, 4.423, 9.284], [-1.147, 0.833, 9.377], [-2.632, 3.62, 9.382], [0.406, 3.358, 9.532], [-1.672, 4.657, 9.535], [-0.632, 4.004, 11.037], [-3.144, 5.792, 11.028], [-0.597, 1.305, 12.537], [-3.204, 3.165, 12.545], [-0.644, 4.018, 13.835], [-3.16, 5.796, 13.898], [-3.167, 3.131, 15.294], [-0.637, 1.346, 15.293], [-3.165, 5.801, 16.715], [-0.646, 4.016, 16.72], [-0.639, 1.344, 18.144], [-3.166, 3.128, 18.142]]}, "structure_relaxed_in_r2scan": {"lattice_angstrom": [[2.518, 3.561, 0.0], [-5.035, 3.561, 0.0], [1.259, 1.782, 33.584]], "species": ["Al", "Sc", "Al", "Al", "Sc", "Al", "N", "N", "N", "N", "N", "N", "C", "C", "C", "C", "C", "C", "C", "C", "C", "C", "C", "C", "C", "C", "C", "C", "C", "C", "C", "C", "C", "C", "C", "C", "C", "C", "C", "C", "C", "C", "C", "C", "C", "C", "C", "C", "C", "C", "C", "C", "C", "C", "C", "C", "C", "C", "C", "C", "C", "C", "C", "C", "C", "C", "C", "C", "C", "C", "C", "C", "C", "C", "C", "C", "C", "C", "C", "C", "C", "C", "C", "C", "C", "C", "C", "C", "C", "C", "C", "C", "C", "C", "C", "C", "N", "N", "N", "N", "N", "N", "Al", "Sc", "Al", "Al", "Sc", "Al", "Al", "Al", "Sc", "Al", "Al", "Al"], "cartesian_positions_angstrom": [[-4.409, 4.007, -13.988], [-1.892, 2.226, -13.875], [-1.931, 4.923, -12.562], [0.666, 3.09, -12.561], [-4.408, 4.005, -11.137], [-1.89, 2.225, -11.092], [-2.916, 2.87, -9.533], [-0.864, 1.579, -9.535], [0.098, 2.609, -9.371], [-1.36, 5.4, -9.372], [-3.731, 5.372, -9.302], [-2.565, 6.199, -9.302], [-2.579, 3.568, -8.249], [0.022, 3.565, -8.234], [-1.194, 0.887, -8.246], [-1.273, 4.445, -8.235], [-2.514, 7.098, -8.113], [-3.778, 4.476, -8.111], [-2.522, 2.663, -6.97], [-1.254, 1.795, -6.969], [-1.255, 5.314, -6.929], [0.001, 2.698, -6.927], [-2.504, 6.221, -6.883], [1.254, 1.796, -6.883], [-1.256, 0.895, -5.682], [-2.516, 3.56, -5.681], [0.001, 3.567, -5.666], [-1.254, 4.447, -5.666], [0.005, 0.0, -5.646], [-3.778, 4.455, -5.648], [-2.516, 2.67, -4.416], [-1.259, 1.782, -4.415], [-0.0, 2.673, -4.407], [-1.258, 5.341, -4.406], [-2.518, 6.232, -4.397], [1.259, 1.781, -4.396], [-2.518, 3.561, -3.147], [-1.259, 4.451, -3.147], [-2.518, 7.121, -3.147], [-3.777, 4.451, -3.147], [0.0, 3.561, -3.147], [-1.259, 0.89, -3.147], [-1.259, 5.341, -1.888], [-2.518, 2.67, -1.888], [-3.777, 5.341, -1.888], [-2.518, 6.231, -1.888], [-1.259, 1.78, -1.888], [0.0, 2.67, -1.888], [-2.518, 3.561, -0.629], [-1.259, 4.451, -0.629], [-2.518, 7.121, -0.629], [-3.777, 4.451, -0.629], [0.0, 3.561, -0.629], [1.259, 4.451, -0.629], [-1.259, 5.341, 0.629], [-2.518, 2.67, 0.629], [-3.777, 5.341, 0.629], [-2.518, 6.231, 0.629], [-1.259, 1.78, 0.629], [0.0, 2.67, 0.629], [-2.518, 3.561, 1.888], [-1.259, 4.451, 1.888], [-2.518, 7.121, 1.888], [-3.777, 4.451, 1.888], [0.0, 3.561, 1.888], [1.259, 4.451, 1.888], [-1.259, 5.341, 3.147], [-2.518, 2.67, 3.147], [-3.777, 5.341, 3.147], [-2.518, 6.231, 3.147], [-1.259, 1.78, 3.147], [0.0, 2.67, 3.147], [2.52, 3.56, 4.397], [-3.776, 4.451, 4.396], [1.258, 4.448, 4.404], [-2.519, 3.555, 4.41], [-0.002, 3.559, 4.418], [-1.261, 4.446, 4.413], [1.259, 1.774, 5.648], [-2.524, 6.228, 5.643], [-1.263, 1.779, 5.666], [-2.519, 2.658, 5.668], [-0.003, 2.668, 5.681], [-1.264, 5.334, 5.679], [-0.014, 0.009, 6.878], [-3.772, 4.432, 6.882], [-1.265, 0.914, 6.929], [-2.52, 3.53, 6.926], [-1.267, 4.436, 6.967], [0.001, 3.568, 6.968], [1.261, 1.751, 8.109], [-2.524, 6.255, 8.109], [-1.242, 1.786, 8.233], [-2.539, 2.663, 8.234], [0.064, 2.662, 8.245], [-1.326, 5.345, 8.243], [-4.986, 3.59, 9.3], [-3.82, 4.416, 9.3], [-1.157, 0.827, 9.366], [-2.614, 3.619, 9.37], [0.398, 3.358, 9.53], [-1.653, 4.65, 9.531], [-0.628, 4.004, 11.089], [-3.147, 5.785, 11.134], [-0.592, 1.31, 12.559], [-3.188, 3.143, 12.559], [-0.632, 4.008, 13.872], [-3.149, 5.788, 13.985], [-3.132, 3.105, 15.348], [-0.649, 1.351, 15.347], [-3.15, 5.789, 16.791], [-0.632, 4.009, 16.791], [-0.649, 1.351, 18.234], [-3.133, 3.105, 18.234]]}}], "notes_on_the_results": {"notes": ["the search could add or remove atoms at the chemical potentials given, as if from a reservoir, and the interface energy includes what that gained; had the two crystals been their only source, with pure elements left over, the same cells would give 5.01 J/m², or less if those elements reacted in turn"]}, "run_times": ["structure search with the learned potential PET-MAD, 2 runs (114 to 233 atoms): 558 to 1,709 s each on 16 vCPUs (AMD EPYC, Intel Xeon).", "r²SCAN relaxation in our DFT code, 2 runs (114 to 233 atoms): 256 to 520 s each on 16 vCPUs (AMD EPYC, Intel Xeon).", "r²SCAN single point in our DFT code, 2 runs (114 to 233 atoms): 120 to 217 s each on 16 vCPUs (AMD EPYC, Intel Xeon)."]}